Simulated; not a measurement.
{"material": "Ti₄P₃ on 4H-SiC(0001)", "family": "contacts to silicon carbide", "design": {"semiconductor": "4H-SiC", "face": "(0001)", "contact": "Ti4P3"}, "name": "Ti₄P₃ on 4H-SiC(0001)", "semiconductor": "4H-SiC", "semiconductor_face": "(0001)", "contact": "Ti4P3", "contact_structure": "relaxed from COD 1539452", "contact_space_group": "I-43d", "spin": "none, so any magnetic order is left out", "terminating_element": null, "segregated_element": null, "method": "Periodic cells of alternating semiconductor and contact, each with two interfaces and its own orientation of the contact, which takes the strain. The learned potential PET-MAD chose each cell's endings and arrangement. Our DFT code then relaxed all but the semiconductor's middle in r²SCAN (PAW, 480 eV). A barrier joins r²SCAN's Fermi level to the bulk's HSE06 band edges through the electrostatic potential in that middle, with spin–orbit coupling in the valence edge. It is the named face's, and the interface energy is the mean of that face's and the opposite one's. The interface energy is against the bulk semiconductor and the strained contact, whose strain energy is the learned potential's, at the chemical potentials given, which are in the middle of any range that is left free, and against the pure element for any added atoms. That with no reservoir has each cell at the potentials that favour it least, of those that the two crystals allow. A relaxation has settled once its forces are under 0.12 eV/Å and the next step promises under 0.03 eV, or once they are under 0.35 eV/Å and two steps have gained under 0.03 eV.", "check_against_measurements": {"summary": "This method failed its comparison with measurements on such contacts. Against 8 published barriers of cleanly laid or reacted contacts on bare 6H-SiC, it was 0.39 eV off (root mean square), and 0.18 eV too high on average. Seven more, on oxygen-covered 3C-SiC, were 0.71 eV too low. Over all 15, the difference between two contacts was 0.51 eV off, which is worse than the 0.41 eV of predicting none, and had the right sign in only 12 of 23 pairs that differ by 0.2 eV or more. Most compounds, and interface energies, are unchecked. The calculated gaps are 0.11 to 0.14 eV under the measured ones in Hara's thesis (Kyoto University). So these values are this method's, and aren't known to be a real contact's.", "properties": {}}, "notes": ["with one cell, the barrier is that of the arrangement found, and another search could give a different one", "on this polar face the barrier is rough, as the potential's slope in the semiconductor's middle is followed in a straight line to the face", "every interface is clean and at 0 K; the search lets the outer 3 to 4 Å of each crystal mix, which for a reactive metal can take up most or all of the contact, as that may be only 11 Å thick", "the search is short and can miss the lowest arrangement, and the barriers have no image lowering or band bending", "the k-mesh is shifted to leave out the zone's centre, so states at a band's very edge aren't sampled; a negative barrier means that the Fermi level lies in the band, and its size is rough", "VASP supplied the band edges' small steps from the k-mesh to the true extrema, and the spin–orbit shift", "the search could add or remove outer atoms, so the element that meets the contact needn't be the one that usually ends this face"], "electron_barrier_eV": 0.95, "hole_barrier_eV": 2.18, "hse06_band_gap_eV": 3.14, "interface_energy_J_per_m2": 2.02, "interface_energy_with_no_reservoir_J_per_m2": 2.82, "values_are": "means over the cells", "cells_without_a_result": 0, "barrier_standard_error_eV": 0.27, "barrier_standard_error_is": "from the 0.27 eV by which such a contact's cells usually scatter", "chemical_potentials_against_the_elements_eV": {"Si": -0.36, "C": -0.36, "Ti": -1.1, "P": -1.47}, "cells": [{"contact_face": "(211)", "contact_strains_percent": [1.7, -4.2], "area_angstrom2": 65.5, "formula": "C72P24Si72Ti38", "electron_barrier_eV": 0.95, "hole_barrier_eV": 2.18, "interface_energy_J_per_m2": 2.02, "rough_electron_barrier_at_the_opposite_face_eV": 1.21, "k_mesh": [4, 4, 1], "largest_force_eV_per_angstrom": 0.089, "relaxation_settled": true, "thickest_mixed_layer_angstrom": 0.0, "contact_atoms": 62, "contact_atoms_over_3.6_angstrom_from_the_semiconductors": 41, "structure_from_the_learned_potential": {"lattice_angstrom": [[6.152, 0.0, 0.0], [0.0, 10.655, 0.0], [0.802, 1.859, 36.659]], "species": ["Ti", "Ti", "P", "P", "Ti", "Ti", "P", "P", "P", "P", "Ti", "Ti", "Ti", "Ti", "Ti", "Ti", "C", "C", "C", "C", "C", "C", "C", "C", "Si", "Si", "Si", "Si", "Si", "Si", "Si", "Si", "C", "C", "C", "C", "C", "C", "C", "C", "Si", "Si", "Si", "Si", "Si", "Si", "Si", "Si", "C", "C", "C", "C", "C", "C", "C", "C", "Si", "Si", "Si", "Si", "Si", "Si", "Si", "Si", "C", "C", "C", "C", "C", "C", "C", "C", "Si", "Si", "Si", "Si", "Si", "Si", "Si", "Si", "C", "C", "C", "C", "C", "C", "C", "C", "Si", "Si", "Si", "Si", "Si", "Si", "Si", "Si", "C", "C", "C", "C", "C", "C", "C", "C", "Si", "Si", "Si", "Si", "Si", "Si", "Si", "Si", "C", "C", "C", "C", "C", "C", "C", "C", "Si", "Si", "Si", "Si", "Si", "Si", "Si", "Si", "C", "C", "C", "C", "C", "C", "C", "C", "Si", "Si", "Si", "Si", "Si", "Si", "Si", "Si", "C", "C", "C", "C", "C", "C", "C", "C", "Si", "Si", "Si", "Si", "Si", "Si", "Si", "Si", "Ti", "Ti", "Ti", "Ti", "Ti", "Ti", "P", "P", "Ti", "Ti", "P", "P", "P", "P", "Ti", "Ti", "Ti", "Ti", "Ti", "Ti", "P", "P", "Ti", "Ti", "P", "P", "P", "P", "Ti", "Ti", "Ti", "Ti", "Ti", "Ti", "P", "P", "Ti", "Ti", "P", "P", "P", "P", "Ti", "Ti", "Ti", "Ti"], "cartesian_positions_angstrom": [[0.06, 0.783, -14.767], [3.145, 0.908, -14.735], [1.41, 9.455, -14.21], [4.477, 2.904, -14.188], [0.264, 4.373, -13.698], [3.344, 7.961, -13.697], [5.74, 6.899, -13.631], [2.649, 5.428, -13.613], [1.33, 2.198, -13.292], [4.369, 10.138, -13.237], [5.233, 1.472, -12.206], [2.063, 0.205, -12.173], [-0.028, 8.854, -12.115], [2.987, 3.458, -12.07], [1.361, 6.312, -11.835], [4.492, 6.125, -11.821], [0.05, 0.01, -10.527], [4.623, 7.97, -10.437], [4.613, 2.626, -10.428], [3.037, 5.316, -10.421], [1.442, 7.991, -10.41], [6.114, 5.361, -10.404], [3.058, 10.65, -10.331], [1.644, 2.68, -10.337], [4.6, 9.771, -9.843], [3.039, 7.174, -9.803], [0.09, 1.798, -9.782], [4.623, 4.381, -9.78], [1.508, 4.421, -9.763], [1.53, 9.752, -9.744], [3.107, 1.744, -9.711], [6.099, 7.12, -9.663], [4.632, 9.761, -7.917], [3.063, 7.109, -7.904], [0.012, 1.77, -7.892], [4.605, 4.432, -7.889], [1.527, 9.762, -7.864], [1.526, 4.45, -7.87], [3.094, 1.77, -7.834], [6.138, 7.099, -7.814], [3.084, 8.886, -7.259], [4.629, 0.876, -7.247], [-0.004, 3.549, -7.245], [3.068, 3.549, -7.239], [1.548, 0.885, -7.234], [4.593, 6.206, -7.242], [1.536, 6.216, -7.232], [6.145, 8.883, -7.226], [3.081, 8.879, -5.362], [-0.002, 8.881, -5.342], [4.623, 0.882, -5.353], [3.074, 3.553, -5.349], [1.539, 0.886, -5.346], [-0.003, 3.55, -5.354], [4.605, 6.212, -5.353], [1.539, 6.217, -5.346], [4.614, 9.767, -4.719], [1.541, 9.765, -4.723], [0.002, 1.774, -4.721], [4.61, 4.438, -4.721], [3.081, 1.774, -4.726], [1.537, 4.439, -4.722], [-0.004, 7.102, -4.723], [3.075, 7.105, -4.721], [4.614, 9.767, -2.836], [1.538, 9.767, -2.836], [0.0, 1.776, -2.836], [4.614, 4.44, -2.836], [3.076, 1.776, -2.836], [1.538, 4.44, -2.836], [0.0, 7.103, -2.836], [3.076, 7.103, -2.836], [0.0, 0.0, -2.205], [3.076, 0.0, -2.205], [1.538, 2.664, -2.205], [0.0, 5.327, -2.205], [4.614, 2.664, -2.205], [3.076, 5.327, -2.205], [1.538, 7.991, -2.205], [4.614, 7.991, -2.205], [0.0, 0.0, -0.312], [3.076, 0.0, -0.312], [1.538, 2.664, -0.312], [0.0, 5.327, -0.312], [4.614, 2.664, -0.312], [3.076, 5.327, -0.312], [1.538, 7.991, -0.312], [4.614, 7.991, -0.312], [4.614, 9.767, 0.312], [1.538, 9.767, 0.312], [0.0, 1.776, 0.312], [4.614, 4.44, 0.312], [3.076, 1.776, 0.312], [1.538, 4.44, 0.312], [0.0, 7.103, 0.312], [3.076, 7.103, 0.312], [4.614, 9.767, 2.199], [1.538, 9.767, 2.199], [0.0, 1.776, 2.199], [4.614, 4.44, 2.199], [3.076, 1.776, 2.199], [1.538, 4.44, 2.199], [0.0, 7.103, 2.199], [3.076, 7.103, 2.199], [3.076, 8.879, 2.83], [0.0, 8.879, 2.83], [4.614, 0.888, 2.83], [3.076, 3.552, 2.83], [1.538, 0.888, 2.83], [0.0, 3.552, 2.83], [4.614, 6.215, 2.83], [1.538, 6.215, 2.83], [3.075, 8.878, 4.726], [0.0, 8.877, 4.731], [4.62, 0.889, 4.729], [3.075, 3.556, 4.735], [1.545, 0.89, 4.73], [0.001, 3.555, 4.73], [4.608, 6.216, 4.735], [1.532, 6.219, 4.734], [4.613, 9.764, 5.338], [1.54, 9.765, 5.339], [0.007, 1.78, 5.341], [4.615, 4.441, 5.351], [3.085, 1.778, 5.344], [1.534, 4.445, 5.353], [-0.008, 7.102, 5.355], [3.069, 7.106, 5.35], [0.019, 1.78, 7.236], [4.611, 9.762, 7.232], [1.539, 9.761, 7.234], [3.099, 1.776, 7.244], [4.617, 4.441, 7.253], [1.534, 4.45, 7.256], [3.061, 7.109, 7.253], [6.135, 7.102, 7.263], [0.0, 10.651, 7.838], [1.562, 2.669, 7.849], [3.077, 10.65, 7.851], [4.642, 2.669, 7.872], [3.08, 5.333, 7.873], [4.595, 7.994, 7.873], [1.518, 7.993, 7.877], [6.139, 5.329, 7.899], [0.001, 10.643, 9.72], [1.603, 2.676, 9.742], [3.082, 5.345, 9.771], [3.074, 10.645, 9.752], [4.683, 2.671, 9.781], [1.479, 7.996, 9.794], [4.561, 8.003, 9.792], [6.115, 5.332, 9.821], [3.148, 1.766, 10.316], [0.099, 1.738, 10.342], [1.554, 4.47, 10.343], [4.625, 9.786, 10.372], [1.514, 9.791, 10.378], [3.016, 7.106, 10.398], [6.082, 7.119, 10.404], [4.562, 4.431, 10.496], [1.709, 2.771, 12.167], [3.065, 10.681, 12.241], [4.871, 2.365, 12.277], [0.108, 5.277, 12.289], [1.309, 8.207, 12.386], [4.362, 7.919, 12.413], [5.415, 10.077, 12.972], [2.353, 6.102, 13.041], [4.028, 4.603, 13.842], [0.94, 0.791, 13.986], [0.182, 3.384, 13.934], [3.192, 2.015, 13.956], [5.364, 6.67, 14.234], [2.261, 9.392, 14.258], [4.144, 10.683, 15.123], [1.049, 5.365, 15.182], [6.186, 8.728, 15.269], [3.106, 7.329, 15.233], [1.911, 2.71, 15.895], [4.984, 2.707, 15.84], [0.188, 0.714, 16.234], [3.285, 4.7, 16.176], [2.054, 9.925, 16.886], [5.126, 6.14, 16.876], [1.276, 7.35, 16.878], [4.342, 8.7, 16.88], [0.198, 4.036, 17.367], [3.283, 1.366, 17.382], [5.097, 10.637, 18.2], [2.029, 5.404, 18.188], [4.064, 3.464, 18.442], [0.986, 1.951, 18.459], [6.084, 8.031, 18.796], [3.008, 8.021, 18.8], [4.334, 6.035, 19.22], [1.258, 10.016, 19.231], [6.115, 4.603, 20.054], [3.044, 0.798, 20.056], [5.301, 2.045, 20.041], [2.233, 3.364, 20.03], [4.329, 9.357, 20.366], [1.25, 6.695, 20.364], [3.078, 5.358, 21.233], [6.153, 0.046, 21.25], [2.129, 8.719, 21.402], [5.209, 7.336, 21.407]]}, "structure_relaxed_in_r2scan": {"lattice_angstrom": [[6.152, 0.0, 0.0], [0.0, 10.655, 0.0], [0.76, 1.816, 36.708]], "species": ["Ti", "Ti", "P", "P", "Ti", "Ti", "P", "P", "P", "P", "Ti", "Ti", "Ti", "Ti", "Ti", "Ti", "C", "C", "C", "C", "C", "C", "C", "C", "Si", "Si", "Si", "Si", "Si", "Si", "Si", "Si", "C", "C", "C", "C", "C", "C", "C", "C", "Si", "Si", "Si", "Si", "Si", "Si", "Si", "Si", "C", "C", "C", "C", "C", "C", "C", "C", "Si", "Si", "Si", "Si", "Si", "Si", "Si", "Si", "C", "C", "C", "C", "C", "C", "C", "C", "Si", "Si", "Si", "Si", "Si", "Si", "Si", "Si", "C", "C", "C", "C", "C", "C", "C", "C", "Si", "Si", "Si", "Si", "Si", "Si", "Si", "Si", "C", "C", "C", "C", "C", "C", "C", "C", "Si", "Si", "Si", "Si", "Si", "Si", "Si", "Si", "C", "C", "C", "C", "C", "C", "C", "C", "Si", "Si", "Si", "Si", "Si", "Si", "Si", "Si", "C", "C", "C", "C", "C", "C", "C", "C", "Si", "Si", "Si", "Si", "Si", "Si", "Si", "Si", "C", "C", "C", "C", "C", "C", "C", "C", "Si", "Si", "Si", "Si", "Si", "Si", "Si", "Si", "Ti", "Ti", "Ti", "Ti", "Ti", "Ti", "P", "P", "Ti", "Ti", "P", "P", "P", "P", "Ti", "Ti", "Ti", "Ti", "Ti", "Ti", "P", "P", "Ti", "Ti", "P", "P", "P", "P", "Ti", "Ti", "Ti", "Ti", "Ti", "Ti", "P", "P", "Ti", "Ti", "P", "P", "P", "P", "Ti", "Ti", "Ti", "Ti"], "cartesian_positions_angstrom": [[0.068, 0.835, -14.786], [3.144, 0.895, -14.728], [1.429, 9.499, -14.191], [4.496, 2.897, -14.211], [0.295, 4.384, -13.774], [3.4, 7.99, -13.75], [5.748, 6.908, -13.666], [2.666, 5.468, -13.641], [1.343, 2.258, -13.305], [4.394, 10.144, -13.232], [5.258, 1.467, -12.218], [2.053, 0.284, -12.167], [-0.023, 8.818, -12.112], [3.024, 3.495, -12.1], [1.351, 6.287, -11.836], [4.537, 6.162, -11.808], [0.04, 0.025, -10.514], [4.621, 7.972, -10.419], [4.607, 2.64, -10.436], [3.045, 5.32, -10.432], [1.448, 7.993, -10.426], [6.121, 5.364, -10.39], [3.062, 10.65, -10.329], [1.628, 2.667, -10.346], [4.602, 9.772, -9.842], [3.035, 7.165, -9.805], [0.074, 1.804, -9.789], [4.62, 4.39, -9.786], [1.518, 4.408, -9.777], [1.531, 9.76, -9.757], [3.101, 1.749, -9.719], [6.103, 7.122, -9.675], [4.63, 9.763, -7.911], [3.062, 7.104, -7.904], [0.009, 1.771, -7.892], [4.603, 4.433, -7.892], [1.523, 9.758, -7.869], [1.529, 4.448, -7.878], [3.093, 1.767, -7.835], [6.141, 7.1, -7.82], [3.082, 8.884, -7.265], [4.626, 0.877, -7.248], [-0.004, 3.548, -7.253], [3.069, 3.545, -7.244], [1.546, 0.884, -7.242], [4.595, 6.205, -7.247], [1.534, 6.211, -7.237], [6.143, 8.883, -7.229], [3.078, 8.877, -5.362], [-0.003, 8.876, -5.341], [4.621, 0.88, -5.35], [3.073, 3.551, -5.35], [1.537, 0.883, -5.348], [-0.004, 3.548, -5.356], [4.605, 6.21, -5.353], [1.538, 6.214, -5.346], [4.614, 9.765, -4.722], [1.538, 9.765, -4.726], [0.001, 1.772, -4.724], [4.609, 4.436, -4.725], [3.078, 1.772, -4.729], [1.536, 4.437, -4.725], [-0.004, 7.101, -4.726], [3.074, 7.103, -4.724], [4.614, 9.767, -2.836], [1.538, 9.767, -2.836], [0.0, 1.776, -2.836], [4.614, 4.44, -2.836], [3.076, 1.776, -2.836], [1.538, 4.44, -2.836], [0.0, 7.103, -2.836], [3.076, 7.103, -2.836], [0.0, 0.0, -2.205], [3.076, 0.0, -2.205], [1.538, 2.664, -2.205], [0.0, 5.327, -2.205], [4.614, 2.664, -2.205], [3.076, 5.327, -2.205], [1.538, 7.991, -2.205], [4.614, 7.991, -2.205], [0.0, 0.0, -0.312], [3.076, 0.0, -0.312], [1.538, 2.664, -0.312], [0.0, 5.327, -0.312], [4.614, 2.664, -0.312], [3.076, 5.327, -0.312], [1.538, 7.991, -0.312], [4.614, 7.991, -0.312], [4.614, 9.767, 0.312], [1.538, 9.767, 0.312], [0.0, 1.776, 0.312], [4.614, 4.44, 0.312], [3.076, 1.776, 0.312], [1.538, 4.44, 0.312], [0.0, 7.103, 0.312], [3.076, 7.103, 0.312], [4.614, 9.767, 2.199], [1.538, 9.767, 2.199], [0.0, 1.776, 2.199], [4.614, 4.44, 2.199], [3.076, 1.776, 2.199], [1.538, 4.44, 2.199], [0.0, 7.103, 2.199], [3.076, 7.103, 2.199], [3.076, 8.879, 2.83], [0.0, 8.879, 2.83], [4.614, 0.888, 2.83], [3.076, 3.552, 2.83], [1.538, 0.888, 2.83], [0.0, 3.552, 2.83], [4.614, 6.215, 2.83], [1.538, 6.215, 2.83], [3.079, 8.88, 4.721], [0.004, 8.88, 4.727], [4.621, 0.89, 4.723], [3.078, 3.555, 4.729], [1.546, 0.888, 4.724], [0.002, 3.556, 4.724], [4.611, 6.218, 4.731], [1.535, 6.22, 4.729], [4.616, 9.769, 5.34], [1.545, 9.767, 5.344], [0.01, 1.781, 5.341], [4.617, 4.444, 5.352], [3.086, 1.779, 5.346], [1.537, 4.447, 5.351], [-0.004, 7.107, 5.355], [3.072, 7.111, 5.352], [0.022, 1.784, 7.228], [4.618, 9.772, 7.23], [1.548, 9.768, 7.236], [3.1, 1.782, 7.236], [4.619, 4.447, 7.248], [1.538, 4.454, 7.244], [3.064, 7.117, 7.251], [6.138, 7.11, 7.255], [0.01, 10.66, 7.845], [1.564, 2.676, 7.852], [3.088, 10.661, 7.859], [4.646, 2.673, 7.874], [3.081, 5.341, 7.875], [4.599, 8.006, 7.875], [1.517, 8.0, 7.882], [6.146, 5.336, 7.893], [0.02, 10.657, 9.721], [1.61, 2.688, 9.734], [3.078, 5.364, 9.762], [3.096, 10.663, 9.755], [4.695, 2.674, 9.76], [1.482, 8.003, 9.799], [4.572, 8.033, 9.787], [6.127, 5.348, 9.804], [3.151, 1.791, 10.326], [0.107, 1.748, 10.373], [1.557, 4.478, 10.354], [4.645, 9.812, 10.395], [1.537, 9.806, 10.391], [3.025, 7.125, 10.417], [6.073, 7.121, 10.418], [4.567, 4.44, 10.491], [1.712, 2.79, 12.194], [3.079, 10.7, 12.262], [4.826, 2.484, 12.243], [0.089, 5.259, 12.316], [1.288, 8.256, 12.424], [4.356, 7.851, 12.466], [5.435, 9.994, 12.95], [2.306, 6.135, 13.091], [3.976, 4.627, 13.939], [0.91, 0.767, 13.983], [0.132, 3.347, 13.96], [3.198, 2.009, 13.978], [5.347, 6.636, 14.297], [2.255, 9.396, 14.284], [4.154, 10.658, 15.107], [1.045, 5.294, 15.181], [6.18, 8.692, 15.316], [3.092, 7.349, 15.239], [1.87, 2.671, 15.911], [4.944, 2.661, 15.875], [0.178, 0.686, 16.236], [3.274, 4.637, 16.234], [2.05, 9.914, 16.927], [5.115, 6.093, 16.928], [1.269, 7.32, 16.898], [4.319, 8.674, 16.911], [0.178, 4.002, 17.386], [3.258, 1.338, 17.395], [5.082, 10.622, 18.196], [2.01, 5.38, 18.199], [4.056, 3.384, 18.463], [0.968, 1.959, 18.477], [6.054, 8.016, 18.816], [2.977, 7.988, 18.84], [4.316, 6.004, 19.245], [1.24, 10.012, 19.247], [6.093, 4.597, 20.108], [3.019, 0.76, 20.134], [5.287, 2.009, 20.08], [2.219, 3.35, 20.058], [4.314, 9.347, 20.375], [1.234, 6.672, 20.371], [3.069, 5.324, 21.247], [6.156, 0.029, 21.253], [2.109, 8.665, 21.427], [5.168, 7.346, 21.41]]}}], "notes_on_the_results": {"notes": ["the search could add or remove atoms at the chemical potentials given, as if from a reservoir, and the interface energy includes what that gained; had the two crystals been their only source, with pure elements left over, the same cells would give 2.82 J/m², or less if those elements reacted in turn"]}, "run_times": ["structure search with the learned potential PET-MAD (206 atoms): 903 s on 16 vCPUs (AMD EPYC).", "r²SCAN relaxation in our DFT code (206 atoms): 142 s on 16 vCPUs (AMD EPYC).", "r²SCAN single point in our DFT code (206 atoms): 585 s on 16 vCPUs (AMD EPYC)."]}